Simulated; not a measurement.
{"formula": "V6MoMn", "space_group": "P4/mmm", "property": "surface energy and work function", "of": {"face": "(1 0 1)", "terminations": ["half a plane of V, with 2 V at 0.86 Å and MoMn at 1.72 Å beneath it as cut", "half a plane of V, with 2 V at 0.86 Å and MoMn at 1.72 Å beneath it as cut"]}, "method": {"name": "r²SCAN on a slab", "program": "dft", "known_error": "In our r²SCAN tests on four faces of Fe and Ni, work functions were 0.25 to 1.0 eV too low, and Fe's mean surface energy matched measurement; other magnets' are untested."}, "notes": ["The slab was started in the crystal's magnetic order, and no other was tried at the face.", "The surface stress is rough: in our test on one face of a metal, it went from 0.8 to 1.9 N/m with the mesh and the thickness.", "The moments are sizes, for each element's outermost atoms, however deep those lie. Each is within a sphere whose radius is about 0.4 of its atom's shortest bond, so a change in that bond at the face changes the value by that alone.", "The cut leaves half of one plane on each side, and a face that ends in a whole plane can have very different values.", "The slab's two sides end in the same planes, but their atoms may lie differently, so its energy and stress are their means, and any pair of numbers has one for each.", "The slab is bare and stoichiometric. A learned potential (PET-OMat) chose its cut and starting positions, from which r²SCAN relaxed it, with its middle held. A reconstruction may have been missed, and no other thickness was tried.", "The remaining notes are on the crystal's structure and ground state.", "r²SCAN can give a metal moments that are too large, or that the real one lacks, and can choose the wrong order."], "structure": {"cell": {"a": 4.22, "c": 5.982}, "sites": [["V", "1a", 0, 0, 0], ["V", "1d", 0.5, 0.5, 0.5], ["V", "4i", 0, 0.5, 0.2459], ["Mo", "1b", 0, 0, 0.5], ["Mn", "1c", 0.5, 0.5, 0]], "relaxed_in": "r²SCAN", "starting_structure": "a calculated one from the Open Quantum Materials Database", "slab": {"atoms": 48, "thickness_A": 10.3, "surface_cell": {"a": 4.22, "b": 14.64, "gamma": 90.0}}}, "values": {"mean_surface_energy_J_per_m2": 2.73, "work_function_eV": [3.72, 3.71], "mean_tensile_surface_stress_averaged_over_directions_N_per_m": 0.7, "outer_atoms_move_out_from_slab_middle_A": [{"V": -0.06}, {"V": -0.07}], "moment_within_spheres_of_topmost_atoms_μB": [{"V": 2.19, "Mn": {"least": 2.01, "greatest": 2.35}}, {"V": 2.21, "Mn": {"least": 2.02, "greatest": 2.48}}], "their_moment_within_spheres_in_the_crystal_μB": [{"V": {"least": 0, "greatest": 0.81}, "Mn": 2.04}, {"V": {"least": 0, "greatest": 0.81}, "Mn": 2.04}]}, "ground_state": {"method": "r²SCAN", "program": "dft", "energy_above_hull_meV_per_atom": 45, "magnetic_order": "antiferromagnetic"}, "notes_on_the_results": {"notes": ["The cut breaks 45.3 V–V (2.57 to 3.04 Å), 16.2 V–Mn (2.57 to 2.99 Å) and 16.2 V–Mo (2.60 to 2.99 Å) bonds per nm², for the two new faces together.", "Another cut of this face gives 2.68 J/m², as the mean of its two sides."]}, "run_times": {"this_property": ["The learned potential PET-OMat, first guess at the structure, which DFT may not use (16 atoms): 10 s on 4 vCPUs (AMD EPYC).", "The learned potential PET-OMat, screening and relaxations of candidate slabs, 3 runs (at most 96 atoms): from 35 s (1 face) to 2.2 min (11 faces) on 16 vCPUs (AMD EPYC), summing to 3.5 min.", "r²SCAN relaxation in a fixed cell, 2 runs (48 atoms, spin-polarised, cell with vacuum): 14 s (36 k-points, 7 steps) and 17 s (27 k-points, 6 steps) on one H100 GPU.", "r²SCAN relaxation in a fixed cell, 3 runs (spin-polarised, cell with vacuum): from 23 s (16 atoms, 81 k-points, 5 steps) to 19 min (48 atoms, 27 k-points, 7 steps) on 16 vCPUs, summing to 20 min.", "r²SCAN single point, 4 runs (spin-polarised): from 28 s (16 atoms, 169 k-points, cell with vacuum) to 8.1 min (48 atoms, 52 k-points, cell with vacuum) on 16 vCPUs, summing to 13 min.", "r²SCAN single point, 2 runs (16 atoms, spin-polarised): 2.2 min (169 k-points, cell with vacuum) and 5.9 min (1,040 k-points) on 4 vCPUs (Intel Xeon).", "r²SCAN single point, 2 runs (spin-polarised): 4 s (16 atoms, 1,014 k-points) and 8 s (48 atoms, 52 k-points, cell with vacuum) on one H100 GPU.", "Together these used 10 vCPU-hours and 43 s of an H100.", "These runs were for 5 cuts of its faces together."]}}